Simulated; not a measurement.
{"formula": "GaSb", "space_group": "P6_3mc", "property": "point defect", "of": {"defect": "interstitial Ga"}, "method": {"name": "HSE06 supercell at one k-point, with the atoms held where r²SCAN+rVV10 left them after a search in PBEsol, and corrected for its size", "program": "VASP 6.6.1, with our DFT code for the band gap and the permittivities, and pydefect 0.10.1 for the correction"}, "notes": ["Only the nearest neighbours are listed, so longer bonds may be left out.", "A shallow level's depth isn't the hybrid's own, since the model takes its mass and permittivity from the study in r²SCAN.", "The remaining notes are on the crystal's structure and ground state.", "The ground state's two gaps alone don't show whether spin–orbit coupling has inverted the bands.", "With spin–orbit coupling a gap in r²SCAN+rVV10 is usually too narrow, unless the bands are inverted, so it needn't be nearer the real one than the gap without."], "caution": "Some of these results are doubtful; see the notes after them.", "structure": {"cell": {"a": 4.301, "c": 7.094}, "sites": [["Ga", "2b", "1/3", "2/3", 0], ["Sb", "2b", "1/3", "2/3", 0.3737]], "relaxed_in": "r²SCAN+rVV10", "starting_structure": "a calculated one from the Materials Project"}, "values": {"host_band_gap_eV": 0.74, "stable_charges": [1, 0], "further_charges_may_be_stable": true, "transition_levels": [{"charges": "+1/0", "above_valence_band_eV": 0.74, "below_conduction_band_eV": 0.0, "kind": "shallow donor"}]}, "ground_state": {"method": "r²SCAN+rVV10", "program": "our DFT code", "energy_above_hull_meV_per_atom": 12, "magnetic_order": "none"}, "notes_on_the_results": {"notes": ["Charges from +3 to +1 were calculated, in a supercell of 48 atoms whose images lie 11.2 Å apart. There, at one mean-value k-point, away from Γ, VASP relaxed eight defect structures with PBEsol, and then, with r²SCAN+rVV10, the best at each charge that the defect held. A relaxation stops, often at its first step in the second functional, once it is predicted to gain under 4 meV more in the first or 8 meV in the second, and that gain is counted. One that runs out of steps may have up to 50 meV left. The size correction (after Kumagai and Oba) uses a static permittivity of 14.8 to 15.3 by axis. Across a direct gap of only 0.45 eV that permittivity may be too large, and so the correction too small.", "VASP then ran HSE06 on one of the defect's structures and on the perfect cell, with the atoms held. Those are the states that were stable in r²SCAN or might become so, and the hybrid hasn't tested any other charge. The valence-band top is the perfect cell's highest level, moved by r²SCAN's step from its k-point to the true top, and the gap of 0.7 eV is HSE06's by our DFT code. These values leave out spin–orbit coupling, which narrows the ground state's gap by 0.23 eV.", "As the Fermi level rises through the gap, the defect's charge goes from +1 to 0. (+1/0) is shallow: no supercell had that charge, and a hydrogen-like model with a calculated band mass of 0.1 free-electron masses binds it by under 0.01 eV. No negative state was found to be stable in the gap.", "Counting from the valence-band top, the study from r²SCAN+rVV10's energies, in the same gap, has (+1/0) shallow, under 0.01 eV from the conduction-band bottom by a hydrogen-like model.", "At a charge of +1, it has 3 Ga at 2.82 to 2.86 Å and 6 Sb at 2.93 to 3.20 Å.", "No run was made at a charge of 0, so a deeper state there isn't ruled out. No run was made at a negative charge, since the search stops where PBEsol shows no level of the defect's own for more electrons, so such a state isn't ruled out.", "The remaining notes are on the crystal's structure and ground state.", "The crystal lies 12 meV per atom above another structure of this formula, one from the Materials Project in space group F-43m.", "In r²SCAN+rVV10, a gap as narrow as this crystal's is often half the real one, or less."], "on_the_method": {"known_error": "This sort of defect wasn't checked systematically, but donors' levels deeper than 0.1 eV were 0.3 eV from measured ones on average, and anion vacancies' 0.5 eV."}}, "run_times": {"this_property": ["Our DFT code, r²SCAN single point, 2 runs (4 atoms): 6 s (108 k-points) and 9 s (486 k-points) on 4 vCPUs.", "Our DFT code, r²SCAN single point with band energies, 2 runs (4 atoms, 245 k-points): 7 s (bands at 15 k-points) and 12 s (bands at 112 k-points) on 4 vCPUs (Intel Xeon).", "Our DFT code, HSE06 single point with band energies (4 atoms, 196 k-points, bands at 2 k-points): 27 s on 16 vCPUs (AMD EPYC).", "Our DFT code, r²SCAN single point with band energies (4 atoms, 196 k-points, bands at 4 k-points): 6 s on 4 vCPUs (AMD EPYC).", "Our DFT code, r²SCAN DFPT Γ-point phonons, permittivity and Born charges with their ground state (4 atoms, 486 k-points, 1,568-point k-mesh for the density and further k-points of its own for the field's response): 68 s on 16 vCPUs (AMD EPYC).", "pydefect, finite-size charge corrections, 10 runs: 2 to 3 s each on 4 vCPUs, summing to 22 s.", "Its runs, timed or not, include those on the perfect crystal, and the semilocal search for the defect's structures."]}}